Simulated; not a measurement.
{"formula": "YAuSnS3", "space_group": "Pnma", "property": "orbital make-up of the electronic states", "method": {"name": "r²SCAN, with Löwdin's projections of the states", "program": "our DFT code", "known_error": "In our tests on 61 crystals, our DFT code and VASP agreed within 0.05 eV on a centre and 1 point on a share nine times in ten, but another choice of orbitals often changes a share by 10 to 60% of itself, and typically moves a centre by 0.1 eV, or by 0.3 for an early metal's d and 0.7 for a metal's p."}, "notes": ["Our DFT code projects the states on free atoms' orbitals, made orthogonal by Löwdin's method, and our own script averages over energy, so counts and shares are approximate.", "A shell's centre is the mean energy of the middle 80% of its filled states, over all its element's atoms, and its marks are the means around their 10% and 90% points. Its count includes its share of the bonds, so a formally empty shell has one too.", "Energies are from the valence-band top, and states are counted down to −12 eV, or −17 for Y 4d, Sn 5s, Sn 5p and S 3p. A shell may have gaps between its marks, so its centre is a mean and needn't be a level. Weight in a distant band can pull a mark far out, and the centre too.", "The shares of the highest filled and the lowest empty state are means over any states that are degenerate with them. Those within 0.3 eV can differ, since a flatter band nearby can outweigh that state.", "The rest of the states lies in shells that aren't named, such as most elements' outer s, or in no orbital, as between the atoms. Most metals' empty p shells aren't projected on, so their neighbours' counts and shares take in part of that weight.", "The d shell of Y is wide enough to take in part of the neighbours' states, so its weight in the filled states can be too high.", "These states are calculated without spin–orbit coupling, which would split Au 5d and Sn 5p."], "values": {"filled_shells": {"Y 4d": {"electrons_per_atom": 1.7, "centre_eV": null, "lower_mark_eV": null, "upper_mark_eV": -1.4}, "Au 5d": {"electrons_per_atom": 9.5, "centre_eV": -4.16, "lower_mark_eV": -5.5, "upper_mark_eV": -2.2}, "Sn 5s": {"electrons_per_atom": 1.8, "centre_eV": -5.91, "lower_mark_eV": -9.3, "upper_mark_eV": -0.8}, "Sn 5p": {"electrons_per_atom": 1.8, "centre_eV": null, "lower_mark_eV": null, "upper_mark_eV": -1.5}, "S 3p": {"electrons_per_atom": 4.7, "centre_eV": -3.04, "lower_mark_eV": -5.7, "upper_mark_eV": -1.3}}, "shares_within_0.3_eV_of_the_valence_band_top_percent": {"S 3p": 48, "Sn 5s": 23, "Au 5d": 12, "Y 4d": 4, "Sn 5p": 4, "the rest": 9}, "shares_within_0.3_eV_of_the_conduction_band_bottom_percent": {"Sn 5p": 38, "Y 4d": 22, "S 3p": 14, "Au 5d": 7, "Sn 5s": 1, "the rest": 18}, "shares_of_the_highest_filled_state_percent": {"S 3p": 49, "Sn 5s": 23, "Au 5d": 12, "Y 4d": 5, "Sn 5p": 4, "the rest": 8}, "shares_of_the_lowest_empty_state_percent": {"Sn 5p": 38, "Y 4d": 21, "S 3p": 13, "Au 5d": 8, "the rest": 19}}, "structure": {"cell": {"a": 9.997, "b": 4.004, "c": 14.444}, "sites": [["Y", "4c", 0.1718, 0.25, 0.0367], ["Au", "4c", 0.1976, 0.25, 0.3521], ["Sn", "4c", 0.0167, 0.25, 0.7068], ["S", "4c", 0.1522, 0.25, 0.5086], ["S", "4c", 0.3033, 0.25, 0.2096], ["S", "4c", 0.4935, 0.25, 0.6088]], "relaxed_in": "r²SCAN", "starting_structure": "a calculated one from the Open Quantum Materials Database"}, "ground_state": {"method": "r²SCAN", "program": "our DFT code", "energy_above_hull_meV_per_atom": 26, "magnetic_order": "none"}, "notes_on_the_results": {"notes": ["Part of Y 4d lies far down, among the s bands, which pull its lower mark down to −12.3 eV, and can pull its centre too, which comes out at −3.99 eV, so neither is given as a value.", "Part of Sn 5p lies far down, among the s bands, which pull its lower mark down to −11.8 eV, and can pull its centre too, which comes out at −4.48 eV, so neither is given as a value.", "The remaining notes are on the crystal's structure and ground state.", "At its size, the gap in r²SCAN is typically 20 to 40% too narrow, by our tests, and can be under half the real one."]}, "run_times": {"this_property": ["Our DFT code, r²SCAN single point with density of states (24 atoms, 63 k-points, 336-point k-mesh for the density of states): 62 s on 16 vCPUs (AMD EPYC)."]}}